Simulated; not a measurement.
{"formula": "K8At5Br3", "space_group": "R-3m", "property": "point defect", "of": {"defect": "Br vacancy"}, "method": {"name": "DD-RSH-CAM supercell at one k-point, with the atoms held where r²SCAN+rVV10 left them after a search in PBEsol, and corrected for its size", "program": "VASP 6.6.1, with our DFT code for the band gap and the permittivities, and pydefect 0.10.1 for the correction", "known_error": "Seven anion vacancies' levels were 0.2 eV from measured ones on average."}, "notes": ["Charges from +1 to −1 were calculated, in a supercell of 48 atoms whose images lie 9.8 Å apart. There, at one mean-value k-point, away from Γ, VASP relaxed seven defect structures with PBEsol, and then, with r²SCAN+rVV10, the best at each charge that the defect held. A relaxation stops, often at its first step in the second functional, once it is predicted to gain under 4 meV more in the first or 8 meV in the second, and that gain is counted. One that runs out of steps may have up to 50 meV left. The size correction (after Kumagai and Oba) uses a static permittivity of 5.1.", "The exact exchange is cut off at 7.8 Å, the radius of a sphere of the supercell's volume, but the nearest images lie only 9.8 Å apart. A bond's or an ion's electrons spread over an Å or two, so they partly exchange with their own copies, which lowers the valence band, and can put a level in DD-RSH-CAM too high in the gap by perhaps 0.2 eV.", "The remaining notes are on the crystal's structure and ground state.", "Nearly all the compounds of At from which the hull is built are copies of like elements' compounds, so a missing competing phase is likelier than usual.", "Spin–orbit coupling, left out unless a result names it, is strong in At. In our r²SCAN tests it raised four astatides' formation energies by 0.2 eV per At atom, lowered KAtF₄'s by as much, and narrowed the astatides' gaps by up to 0.9 eV.", "The gap in r²SCAN+rVV10 is typically 20 to 30% too narrow, by our tests.", "With spin–orbit coupling a gap in r²SCAN+rVV10 is usually too narrow, so it needn't be nearer the real one than the gap without."], "caution": "Some of these results are doubtful; see the notes after them.", "structure": {"cell": {"a": 9.811, "c": 24.129}, "sites": [["K", "6c", 0, 0, 0.2579], ["K", "18h", 0.1609, 0.8391, 0.5891], ["At", "3a", 0, 0, 0], ["At", "3b", 0, 0, 0.5], ["At", "9d", 0.5, 0, 0.5], ["Br", "9e", 0.5, 0, 0]], "relaxed_in": "r²SCAN+rVV10", "starting_structure": "a guess, made by putting other elements into another crystal's structure, with its cell estimated from like compounds, by learned potentials and a fit to DFT's volumes"}, "values": {"stable_charges": null, "transition_levels": null}, "ground_state": {"method": "r²SCAN+rVV10", "program": "our DFT code", "energy_above_hull_meV_per_atom": 15, "magnetic_order": "none"}, "notes_on_the_results": {"notes": ["VASP then ran DD-RSH-CAM on three of the defect's structures and on the perfect cell, with the atoms held. Those are the states that were stable in r²SCAN or might become so, and the hybrid hasn't tested any other charge. The valence-band top is the perfect cell's highest level, moved by r²SCAN's step from its k-point to the true top, and the gap of 5.6 eV is DD-RSH-CAM's by our DFT code. These values leave out spin–orbit coupling, which narrows the ground state's gap by 0.81 eV. DD-RSH-CAM's share of exact exchange falls from 100% at short range to 34% at long range, which is the inverse of the crystal's electronic permittivity, and is half way between at 0.4 Å.", "Its levels in DD-RSH-CAM aren't settled, since the exact exchange reaches too far for a supercell of this shape.", "Counting from the valence-band top, the study from r²SCAN+rVV10's energies, in HSE06's gap of 4.0 eV, has (+1/0) at 2.96 eV. That puts (+1/0) 1.06 eV below HSE06's conduction-band bottom.", "These further numbers aren't settled. By DD-RSH-CAM's own states, at +1, 0 and −1, (+1/0) lies 1.38 eV below the conduction-band bottom, and (0/−1) lies 0.15 eV below the conduction-band bottom."]}, "run_times": {"this_property": ["Our DFT code, r²SCAN DFPT permittivity and Born charges with their ground state (16 atoms, 16 k-points, 144-point k-mesh for the field's response in a reduced basis): 6.5 min on 16 vCPUs (Intel Xeon).", "Our DFT code, RPA@r²SCAN dielectric matrix at one q-point with its ground state (16 atoms, 1 k-point, 2,797 empty bands, 100 eV screening cutoff): 2.9 min on 16 vCPUs (Intel Xeon).", "Our DFT code, DD-RSH-CAM single point (16 atoms, 2×2×2 k-mesh): 91 s on 16 vCPUs (Intel Xeon).", "Our DFT code, r²SCAN single point, 2 runs (16 atoms): 23 s (16 k-points) and 52 s (4×4×4 k-mesh) on 4 vCPUs (Intel Xeon).", "Our DFT code, r²SCAN single point with band energies (16 atoms, 16 k-points, bands at 26 k-points): 18 s on 16 vCPUs (Intel Xeon).", "Our DFT code, r²SCAN single point with band energies, 2 runs (16 atoms): 22 s (16 k-points, bands at 3 k-points) and 43 s (3×3×3 k-mesh, bands at 4 k-points) on 4 vCPUs (Intel Xeon).", "Our DFT code, HSE06 single point (16 atoms, 2×2×2 k-mesh): 39 s on 16 vCPUs (AMD EPYC).", "Our DFT code, r²SCAN DFPT Γ-point phonons, permittivity and Born charges with their ground state (16 atoms, 16 k-points, 144-point k-mesh for the field's response in a reduced basis): 12 min on 16 vCPUs (Intel Xeon).", "pydefect, finite-size charge corrections, 8 runs: 2 to 4 s each on 4 vCPUs, summing to 20 s.", "Its runs, timed or not, include those on the perfect crystal, and the semilocal search for the defect's structures."]}}